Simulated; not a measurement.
{"formula": "La2Pt3Ga", "space_group": "Fmmm", "property": "Bader charges", "method": {"name": "r²SCAN, with Bader's analysis of the density", "program": "our DFT code", "known_error": "In our tests on over 100 crystals, our DFT code's and VASP's mean charges of an element differed by 0.01 e in the median, and by about 0.3 e at most, in perchlorates, where our DFT code's match a calculation with all the electrons."}, "notes": ["Sites are numbered by element in the order of the structure's list, and are given only where an element's atoms differ by 0.05 e or more.", "A Bader charge is not an oxidation state: in a salt it's usually smaller, and in an alloy it also counts how the atoms share the space.", "Our own script averages the atoms' charges, and gives any maximum of the density on a bond between two like atoms of a non-metal or metalloid to those atoms.", "Electrons between the atoms, as in an electride, count as an atom's unless the density has a maximum there.", "The values leave out spin–orbit coupling."], "structure": {"cell": {"a": 7.951, "b": 9.053, "c": 15.186}, "sites": [["La", "8f", 0.25, 0.25, 0.25], ["La", "8g", 0.2443, 0, 0], ["Pt", "8i", 0, 0, 0.1689], ["Pt", "16m", 0, 0.2367, 0.4124], ["Ga", "8i", 0, 0, 0.3319]], "relaxed_in": "r²SCAN", "starting_structure": "a calculated one from the Alexandria database"}, "values": {"mean_charges_e": {"La": 1.66, "Pt": -1.16, "Ga": 0.17}, "charges_of_unlike_sites_e": {"Pt1": -1.22, "Pt2": -1.14}, "mean_basin_volumes_Å3": {"La": 21.0, "Pt": 25.9, "Ga": 16.9}}, "ground_state": {"method": "r²SCAN", "program": "our DFT code", "energy_above_hull_meV_per_atom": 41, "magnetic_order": "none"}, "run_times": {"this_property": ["Our DFT code, r²SCAN single point with Bader charges (12 atoms, 360 k-points): 21 s on 16 vCPUs (AMD EPYC)."]}}